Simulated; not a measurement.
{"film": "amorphous In–Ga–Zn oxide (In:Ga:Zn = 3:1:1)", "defect": "one H in an oxygen vacancy", "method": "Plane-wave PAW DFT in VASP 6.6.1, with the potentials In_d, Ga_d_GW, Zn, O and H, at 450 eV, in a periodic amorphous cell of about 72 metal atoms, made self-consistent at the one k-point (¼, ¼, ¼). Each run begins with a rough one in PBEsol, which in a charged cell gives a BRMIX warning, as it starts from neutral atoms. Every run is a single point at a structure that r²SCAN relaxed in our DFT code, in a cell that a learned potential had quenched. A defect's structure is a minimum from a search about one site. It needn't be the lowest there, nor its charge the stable one. The cell has one defect for about 100 O, and a uniform background cancels any charge. Its O are matched to the perfect film's by the least movement, which also names any vacant site, and a distance from the defect is from the nearest of that site and its H. r²SCAN and LAK are meta-GGAs, and HSE06 is a screened hybrid. A quadrupole coupling, as NMR sees it, is C_Q = eQV_zz/h, where V_zz is the largest principal value in size of the electric field gradient at the nucleus, with the atoms at rest and no spin. η is that tensor's asymmetry, from 0 to 1, and near 1 the sign of C_Q means little. Q is 2.85783 for ²H, −25.58 for ¹⁷O, 772 for ¹¹⁵In, 107 for ⁷¹Ga and 122 for ⁶⁷Zn, in mb (Pyykkö, Mol. Phys. 116, 1328, 2018), the last good to 8%. The cores are frozen, so their polarisation is left out. The atoms described are any H, any hydroxyl's O, the nearest metal to any H on metal and, where electrons are trapped, the nearby metal or pair of metals whose spheres gain most s electrons in r²SCAN. Beside an H, those must also match the metals that hold the electrons in our DFT code. If that leaves no O or no metal, the most changed one is added, which is that within 4 Å whose 1s level the defect moves most, up or down. In, Ga and Zn count as bonded to O within 2.65, 2.35 and 2.5 Å, and to H within 2.45, 2.2 and 2.25, and H to O within 1.3.", "film's_making": "The film is modelled by 8 cubic, periodic and stoichiometric cells of 168 atoms, with no surface and no hydrogen of their own. A learned potential cooled each from a melt, at 10 K/ps from 1,900 to 700 K, at no pressure. r²SCAN relaxed the cells to zero pressure, though a cube keeps a shear stress of about 1 GPa, and aged them: it put a vacancy (neutral, and +2) or a proton at each O, or a hydride beside each metal atom, relaxed, undid that and relaxed again, and kept any form that was over 0.04 eV lower with no O–O or metal–metal bond. A wider search can still find lower ones. A sputtered or ALD film isn't made so, and its structure may differ.", "known_errors": "Against PySCF's r²SCAN with all electrons in 11 small molecules, the gradients at In, Ga and Zn were on average 10 to 12% too small with the usual potentials, and 2 to 4% with semicore ones, which free the next s and p shells. With either they were about 4% too small at O, and 3% too large at H. In four cells of amorphous InGaZnO₄, semicore potentials raised In's by 10%, Ga's by 9% and Zn's by 4%. No value here is corrected for that. In five defects' cells with the usual potentials, a cutoff of 600 eV or four k-points moved an element's in r²SCAN by under 1% on average. No larger cell was tried, and no second code has repeated a film.", "lab_check": "Against seven measured couplings of Zn, Ga and O in crystalline oxides and hydroxides, r²SCAN's median miss was 20%, which misses our bar of 15%, LAK's 20% and HSE06's 18%. r²SCAN's were 20 to 26% too small at three Ga, 43% at the one Zn, and up to 17% too large at three O. With semicore potentials, which we tried afterwards, its median miss was 18%. We found none at In or H, or in a film.", "series": "Quadrupole couplings: single H atoms in oxygen vacancies in amorphous In–Ga–Zn oxide (In:Ga:Zn = 3:1:1)", "cell": {"name": "cell 3, site 136", "atoms_with_no_defect": "In42 Ga14 Zn14 O98", "side_Å": 13.0, "film's_density_g/cm³": 6.27}, "charge": "−1", "hydrogen_is": "H on metal", "metals_about_the_vacant_site_in_the_perfect_film": "In3Ga", "atoms_within_4_Å_of_the_defect_or_described_below,_by_their_numbers_in_this_cell,_xyz_in_Å": "the vacant site: 0.19 0.17 -0.17; H 167: 0.00 0.00 0.00; Ga 50: 0.99 -0.30 1.26; In 37: -0.71 -1.65 -1.48; O 124: 2.56 -0.18 0.19; In 39: -0.60 2.57 0.31; O 74: -0.87 -0.49 2.39; O 140: 0.63 -0.83 -2.76; In 10: 2.41 -0.23 -1.95; O 86: -2.46 1.48 0.59; O 135: -2.35 -1.80 -0.12; O 78: 1.40 1.18 2.38; O 129: 1.43 2.92 0.11; O 148: -1.18 2.43 -1.72; In 21: -2.75 -0.45 1.42; O 73: -1.93 -0.15 -2.51; O 127: 1.36 -1.89 2.18; O 90: -0.10 -3.22 -0.23; O 159: 1.60 1.67 -2.66; In 25: -0.31 0.97 -3.50; In 12: -3.03 1.34 -1.59; Zn 56: -0.35 1.09 3.53; Zn 61: 2.74 2.41 1.41; O 145: -1.21 2.61 2.78; Ga 55: 3.47 -2.60 -2.55", "about_this_form": ["A wider search in r²SCAN has since found a lower form at this site and charge.", "In r²SCAN this form's highest filled level lies over the conduction edge or within 0.3 eV of it, so in a larger cell the band may take its electrons.", "Its H is bonded as at charge +1, and metals nearby trap the two further electrons. Except in Ga-rich films with no In, such forms nearly always lie over their site's form at +1 in HSE06, even with the Fermi level at the conduction edge.", "The film doesn't go back once this defect is undone, so its changes include a lasting rearrangement."], "nuclei": [{"nucleus": "²H of atom 167", "is": "an H on metal", "neighbours_(and_how_many_O_each_metal_has)": "Ga at 1.63 Å (4 O), In at 2.32 Å (5 O); nearest O at 2.58 and 2.59 Å", "C_Q_MHz": {"r²SCAN": 0.057, "LAK": 0.06, "HSE06": 0.058}, "η": {"r²SCAN": 0.22, "LAK": 0.21, "HSE06": 0.24}}, {"nucleus": "¹⁷O of atom 140", "is": "the most changed O within 4 Å", "neighbours_(and_how_many_O_each_metal_has)": "In at 2.03 Å (5 O), In at 2.04 Å (4 O), In at 2.15 Å (6 O)", "from_the_defect_Å": 2.81, "in_the_perfect_film": "Ga at 1.84 Å (4 O), In at 2.14 Å (5 O), In at 2.23 Å (6 O)", "moved_from_there_Å": 1.58, "in_the_perfect_film_in_r²SCAN": {"C_Q_MHz": 5.96, "η": 0.53}, "C_Q_MHz": {"r²SCAN": 3.09, "LAK": -2.95, "HSE06": -3.23}, "η": {"r²SCAN": 0.97, "LAK": 0.85, "HSE06": 0.98}}, {"nucleus": "⁷¹Ga of atom 50", "is": "the nearest metal to an H on metal", "neighbours": "O at 1.87, 1.90, 1.91 and 2.18 Å; H at 1.63 Å; nearest metal Zn at 2.98 Å", "from_the_defect_Å": 1.63, "in_the_perfect_film": "O at 1.85, 1.87, 1.89, 2.05 and 2.06 Å; nearest metal Zn at 2.90 Å", "moved_from_there_Å": 0.24, "in_the_perfect_film_in_r²SCAN": {"C_Q_MHz": 16.3, "η": 0.86}, "C_Q_MHz": {"r²SCAN": -13.0, "LAK": -12.9, "HSE06": -13.1}, "η": {"r²SCAN": 0.08, "LAK": 0.08, "HSE06": 0.08}}, {"nucleus": "⁷¹Ga of atom 55", "is": "a metal with a share of the trapped electrons", "neighbours": "O at 1.85, 1.87 and 1.98 Å; nearest metal In at 2.67 Å", "from_the_defect_Å": 4.91, "in_the_perfect_film": "O at 1.80, 1.84, 1.87 and 1.94 Å; nearest metal Ga at 3.22 Å", "moved_from_there_Å": 0.4, "s_electrons_gained_in_r²SCAN": 0.12, "in_the_perfect_film_in_r²SCAN": {"C_Q_MHz": 19.4, "η": 0.56}, "C_Q_MHz": {"r²SCAN": 18.3, "LAK": -19.7, "HSE06": -19.1}, "η": {"r²SCAN": 0.96, "LAK": 0.94, "HSE06": 1.0}}, {"nucleus": "¹¹⁵In of atom 10", "is": "a metal with a share of the trapped electrons", "neighbours": "O at 2.04, 2.15, 2.19 and 2.53 Å; nearest metal Ga at 2.67 Å", "from_the_defect_Å": 2.87, "in_the_perfect_film": "O at 2.02, 2.07, 2.14, 2.18 and 2.30 Å; nearest metal Ga at 3.02 Å", "moved_from_there_Å": 1.13, "s_electrons_gained_in_r²SCAN": 0.09, "in_the_perfect_film_in_r²SCAN": {"C_Q_MHz": -348, "η": 0.97}, "C_Q_MHz": {"r²SCAN": 263, "LAK": 269, "HSE06": 280}, "η": {"r²SCAN": 0.8, "LAK": 0.81, "HSE06": 0.85}}], "other_atoms_within_4_Å": {"columns": "the atom (and its neighbours), its distance from the defect in Å, C_Q in MHz in the perfect film in r²SCAN, the same here in r²SCAN, LAK and HSE06, and η here in r²SCAN", "rows": ["In 37 (5 O and 1 H, was 6 O) 2.32 -85 -241 -241 -258 0.61", "O 124 (InGa2) 2.42 4.72 4.91 4.59 5.12 0.22", "In 39 (5 O) 2.57 128 235 233 249 0.83", "O 74 (In2GaZn) 2.59 1.90 2.16 1.97 2.33 0.44", "O 86 (In4) 2.93 2.89 2.85 2.72 2.96 0.72", "O 135 (In4) 2.96 1.91 1.42 1.30 1.49 0.47", "O 78 (InGaZn2) 2.99 -1.95 -2.63 -2.59 -2.73 0.28", "O 129 (In2Zn, was In3Zn) 3.02 2.48 5.80 5.36 6.06 0.77", "O 148 (In3Zn) 3.06 2.75 -2.37 -2.20 -2.49 0.61", "In 21 (5 O) 3.13 185 180 177 189 0.80", "O 73 (In3Zn) 3.17 2.18 1.43 1.35 1.53 0.39", "O 127 (InGa2) 3.19 4.92 5.01 4.65 5.23 0.43", "O 90 (In3) 3.23 5.03 4.86 4.46 5.10 0.26", "O 159 (In4) 3.23 3.82 2.15 2.05 2.22 0.73", "In 25 (6 O) 3.46 224 189 188 199 0.79", "In 12 (6 O) 3.67 -211 154 154 163 0.38", "Zn 56 (4 O) 3.71 -31.1 -26.7 -26.9 -28.0 0.60", "Zn 61 (4 O) 3.74 35.4 39.7 40.6 39.8 0.22", "O 145 (In3Zn, was In2Zn) 4.00 5.25 2.49 2.27 2.64 0.27"]}, "run_times": ["r²SCAN ground state, with core levels and field gradients, in VASP, 2 runs (168 atoms): 531 to 824 s each on 16 vCPUs (AMD EPYC, Intel Xeon).", "LAK ground state, with core levels and field gradients, in VASP (168 atoms): 836 s on 16 vCPUs (Intel Xeon).", "HSE06 ground state, with core levels and field gradients, in VASP (168 atoms): 3,579 s on 16 vCPUs (Intel Xeon)."]}